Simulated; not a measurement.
{"formula": "Mg2Pt3O8", "space_group": "R-3m", "property": "Bader charges", "method": {"name": "r²SCAN, with Bader's analysis of the density", "program": "our DFT code", "known_error": "In our tests on over 100 crystals, our DFT code's and VASP's mean charges of an element differed by 0.01 e in the median, and by about 0.3 e at most, in perchlorates, where our DFT code's match a calculation with all the electrons."}, "notes": ["Sites are numbered by element in the order of the structure's list, and are given only where an element's atoms differ by 0.05 e or more.", "A Bader charge is not an oxidation state: in a salt it's usually smaller, and in an alloy it also counts how the atoms share the space.", "Our own script averages the atoms' charges, and gives any maximum of the density on a bond between two like atoms of a non-metal or metalloid to those atoms.", "The values leave out spin–orbit coupling.", "The remaining notes are on the crystal's structure and ground state.", "In our tests on compounds of Rh, Ir, Pd, Pt or Au with oxygen or a halogen, the gap in r²SCAN was typically 30 to 50% narrower than HSE06's, which may itself be too wide."], "values": {"mean_charges_e": {"Mg": 1.77, "Pt": 1.59, "O": -1.04}, "charges_of_unlike_sites_e": {"O1": -0.84, "O2": -1.11}, "mean_basin_volumes_Å3": {"Mg": 5.4, "Pt": 12.6, "O": 13.0}}, "structure": {"cell": {"a": 6.018, "c": 14.593}, "sites": [["Mg", "6c", 0, 0, 0.353], ["Pt", "9d", 0.5, 0, 0.5], ["O", "6c", 0, 0, 0.0983], ["O", "18h", 0.1521, 0.8479, 0.2457]], "relaxed_in": "r²SCAN", "starting_structure": "a calculated one, made by putting other elements into a structure from the Materials Project or the Crystallography Open Database and relaxing it with the learned potential PET-OMat"}, "ground_state": {"method": "r²SCAN", "program": "our DFT code", "energy_above_hull_meV_per_atom": 27, "magnetic_order": "none"}, "run_times": {"this_property": ["Our DFT code, r²SCAN single point with Bader charges (13 atoms, 7×7×7 k-mesh): 13 s on 4 vCPUs (AMD EPYC)."]}}